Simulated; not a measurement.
{"formula": "Cu2Cd0.75Co0.25SnS4", "space_group": "I-42m", "property": "random alloy", "of": {"alloy": "Cu2Cd1-xCoxSnS4", "x": 0.25}, "method": {"name": "r²SCAN on a special quasirandom cell of 128 atoms, at 0 K and without the entropy of mixing; the gap is HSE06's without spin–orbit coupling, from that cell's highest filled level to its lowest empty one", "program": "The DFT code, and icet 4.0 for the arrangement", "known_error": "We have no test on such alloys, and in our tests on seven alloys with a gap and no moments, whose interaction parameters were between 0 and 0.25 eV, those lay 0.03 eV from measured or fitted values on average, usually above."}, "notes": ["In our tests two codes' mixing energies differed by up to 1.3 meV per atom, which here would be 0.06 eV in the interaction parameter.", "Without a U, r²SCAN's gap in a compound with moments on an open d shell can be several times too narrow, or missing.", "r²SCAN can choose the wrong magnetic order for an end member, or give one to a crystal that really has none.", "The cell holds only 4 Co atoms, so it is a rough stand-in for a random alloy.", "The distances are means over each shared site's 4 nearest atoms."], "values": {"band_gap_eV": null, "mixing_energy_meV_per_atom": 3.4, "interaction_parameter_eV_per_shared_site": 0.145, "formation_energy_eV_per_atom": -0.509, "net_spin_moment_μB_per_atom": 0.0, "mean_sizes_of_spin_moments_in_atomic_spheres_μB": {"Co": 2.28}, "density_g_per_cm3": 4.74, "volume_Å3_per_atom": 20.73, "volume_above_vegards_law_percent": 0.0, "mean_nearest_neighbour_distances_Å": {"Cd–S": 2.54, "Co–S": 2.31}}, "structure": {"cell": {"a": 5.526, "c": 10.861}, "sites": [["Cu", "4d", 0, 0.5, 0.25], [{"Cd": 0.75, "Co": 0.25}, "2a", 0, 0, 0], ["Sn", "2b", 0, 0, 0.5], ["S", "8i", 0.2468, 0.2468, 0.3624]], "relaxed_in": "r²SCAN", "starting_structure": "one between the relaxed Cu2CdSnS4 and Cu2CoSnS4, both begun in the structure of Cu2CdSnS4, which is a calculated one from the Materials Project"}, "ground_state": {"method": "r²SCAN", "program": "dft", "energy_above_hull_meV_per_atom": 7}, "notes_on_the_results": {"notes": ["Its gap in HSE06 has no value. The magnetic cell is over our size limit for HSE06, of about 1370 valence electrons.", "Among measured and predicted phases the hull is of Cu3SnS4 (I-42m), Cu2CoSnS4 (I-42m), CdS (P6_3mc) and SnS (Pnma), and lies 4 meV per atom below the end members in this structure, from which the mixing energy is taken.", "The cell's spins were started in the antiferromagnetic order that was found for Cu2CoSnS4. No other start was tried, so a lower state may exist, and a real alloy's spins may be disordered. The mixing energy is taken from each end member's own lowest state, which for Cu2CdSnS4 has no moments.", "The search for the arrangement kept half of the Co atoms on the sites of each direction of spin, as a random alloy has them on average.", "The structure is the supercell's average, in Cu2CdSnS4's symmetry, and the atoms lie up to 0.19 Å from its sites. A learned potential took the relaxation's first steps, and DFT finished it.", "The formation energy is relative to fcc Cu, hcp Cd, ferromagnetic fcc Co (lower in r²SCAN than its usual form), grey Sn and orthorhombic S₈."]}, "run_times": {"this_property": ["r²SCAN single point, 6 runs (8 atoms): from 3 s (75 k-points) to 8 s (256 k-points) on 4 vCPUs (AMD EPYC 9R45), summing to 34 s.", "r²SCAN single point (128 atoms, 3×3×3 k-mesh, spin-polarised): 26 min on 16 vCPUs (Intel Xeon).", "r²SCAN relaxation (8 atoms, 147 k-points, 4 steps): 13 s on 4 vCPUs (Intel Xeon 6975P-C).", "r²SCAN relaxation (128 atoms, 8 k-points, spin-polarised, 4 steps): 7.5 min on 16 vCPUs (Intel Xeon).", "r²SCAN single point with band energies, 2 runs (8 atoms, 147 k-points): 5 s (bands at 3 k-points) and 18 s (bands at 90 k-points) on 4 vCPUs (AMD EPYC).", "r²SCAN single point with band energies, 2 runs (128 atoms, 3×3×3 k-mesh, spin-polarised): 25 min (bands at 34 k-points) and 72 min (bands at 49 k-points) on 16 vCPUs (Intel Xeon).", "r²SCAN+SOC single point with band energies, 2 runs (8 atoms, 75 k-points): 16 s (with a search for the band edges over many further k-points) and 22 s (bands at 8 k-points) on 4 vCPUs.", "The learned potential PET-OMat, first guess at the structure, which DFT may not use (8 atoms): 7 s on 4 vCPUs (AMD EPYC).", "r²SCAN single point, 11 runs: from 7 s (8 atoms, 75 k-points, light settings) to 31 s (16 atoms, 64 k-points, spin-polarised, light settings) on 4 vCPUs (Intel Xeon), summing to 3.2 min.", "r²SCAN single point, 2 runs (16 atoms, spin-polarised): 10 s (64 k-points, light settings) and 15 s (128 k-points) on 16 vCPUs (Intel Xeon).", "r²SCAN relaxation, 2 runs (8 atoms, spin-polarised, 5 steps): 23 s (75 k-points) and 28 s (147 k-points) on 4 vCPUs (Intel Xeon).", "r²SCAN single point with band energies, 2 runs (16 atoms, 128 k-points, spin-polarised): 33 s (bands at 41 k-points) and 81 s (bands at 143 k-points) on 16 vCPUs (Intel Xeon).", "The learned potential PET-OMat, relaxations of the shaken end members, with the choice of their supercell (128 atoms): 31 s on 4 vCPUs (AMD EPYC).", "icet and the learned potential PET-OMat, search for a special quasirandom structure, and its relaxation to start DFT from, 2 runs (128 atoms): 52 to 61 s each on 4 vCPUs (AMD EPYC).", "Together these used 36 vCPU-hours.", "Of these, the runs added for a random alloy's supercell (methods run: r²SCAN, a learned potential) used 36 vCPU-hours.", "A calculation may also rest on runs that weren't added for it.", "Its runs, timed or not, include those on its pure end members."]}}